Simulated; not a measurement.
{"formula": "Al2(SO4)(OH)3Cl·6H2O", "space_group": "C2/c", "property": "electric field gradients and quadrupole couplings", "method": {"name": "r²SCAN+rVV10", "program": "dft", "known_error": "In our tests on 74 crystals, 83 quadrupole couplings of various elements lay typically 10% from the measured ones, and within 25% four times in five, though small ones can be far off."}, "notes": ["The gradients are for atoms at rest. Vzz is the tensor's principal value of largest size. A coupling is the size of eQVzz/h, for the isotope's tabulated quadrupole moment Q (Stone, IAEA, INDC(NDS)-0833, 2021). A site's number counts its element's sites in the structure's order.", "Our tests had no ²H. Where water or a CH₃, NH₃ or NH₄ group turns, a measured coupling is an average, and can be far smaller.", "The remaining notes are on the crystal's structure and ground state.", "The gap in r²SCAN+rVV10 is typically 20 to 30% too narrow, by our tests."], "caution": "Some of these results are doubtful; see the notes after them.", "structure": {"cell": {"a": 11.848, "b": 15.985, "c": 7.348, "beta": 125.54}, "sites": [["Al", "8f", 0.1809, 0.1712, 0.3979], ["H", "4e", 0, 0.0706, 0.25], ["H", "8f", 0.0716, 0.2987, 0.4485], ["H", "8f", 0.109, 0.1534, 0.0022], ["H", "8f", 0.1149, 0.2505, 0.0426], ["H", "8f", 0.1485, 0.1034, 0.6905], ["H", "8f", 0.1912, 0.3709, 0.1854], ["H", "8f", 0.2045, 0.435, 0.7093], ["H", "8f", 0.2055, 0.4726, 0.5112], ["S", "4e", 0, 0.6021, 0.25], ["Cl", "4e", 0, 0.9315, 0.25], ["O", "4e", 0, 0.1316, 0.25], ["O", "8f", 0.0349, 0.3449, 0.9424], ["O", "8f", 0.1208, 0.4507, 0.8172], ["O", "8f", 0.1426, 0.28, 0.432], ["O", "8f", 0.1573, 0.1971, 0.1182], ["O", "8f", 0.218, 0.1239, 0.6693], ["O", "8f", 0.252, 0.4318, 0.6342]], "relaxed_in": "r²SCAN+rVV10", "starting_structure": "a calculated one from the Materials Project"}, "values": {"sites": {"Al": {"Vzz_1e21_V_per_m2": 1.89, "asymmetry": 0.55, "isotope": "27Al", "quadrupole_coupling_size_MHz": 6.71, "highest_NQR_line_MHz": 1.91}, "H1": {"Vzz_1e21_V_per_m2": 3.78, "asymmetry": 0.1, "isotope": "2H", "quadrupole_coupling_size_MHz": 0.261, "highest_NQR_line_MHz": 0.203}, "H2": {"Vzz_1e21_V_per_m2": 4.14, "asymmetry": 0.06, "isotope": "2H", "quadrupole_coupling_size_MHz": 0.286, "highest_NQR_line_MHz": 0.219}, "H3": {"Vzz_1e21_V_per_m2": 3.24, "asymmetry": 0.14, "isotope": "2H", "quadrupole_coupling_size_MHz": 0.224, "highest_NQR_line_MHz": 0.176}, "H4": {"Vzz_1e21_V_per_m2": 3.28, "asymmetry": 0.14, "isotope": "2H", "quadrupole_coupling_size_MHz": 0.227, "highest_NQR_line_MHz": 0.178}, "H5": {"Vzz_1e21_V_per_m2": 3.5, "asymmetry": 0.14, "isotope": "2H", "quadrupole_coupling_size_MHz": 0.242, "highest_NQR_line_MHz": 0.19}, "H6": {"Vzz_1e21_V_per_m2": 3.23, "asymmetry": 0.14, "isotope": "2H", "quadrupole_coupling_size_MHz": 0.223, "highest_NQR_line_MHz": 0.176}, "H7": {"Vzz_1e21_V_per_m2": 2.91, "asymmetry": 0.15, "isotope": "2H", "quadrupole_coupling_size_MHz": 0.201, "highest_NQR_line_MHz": 0.159}, "H8": {"Vzz_1e21_V_per_m2": 3.26, "asymmetry": 0.14, "isotope": "2H", "quadrupole_coupling_size_MHz": 0.225, "highest_NQR_line_MHz": 0.177}, "S": {"Vzz_1e21_V_per_m2": -0.47, "asymmetry": 0.83, "isotope": "33S", "quadrupole_coupling_size_MHz": 0.794, "highest_NQR_line_MHz": 0.44}, "Cl": {"Vzz_1e21_V_per_m2": -1.09, "asymmetry": 0.09, "Vzz_axis": "at 43° to the line to its nearest atom, an H", "isotope": "35Cl", "quadrupole_coupling_size_MHz": 2.16, "highest_NQR_line_MHz": 1.08}, "O1": {"Vzz_1e21_V_per_m2": 11.2, "asymmetry": 0.93, "isotope": "17O", "quadrupole_coupling_size_MHz": 6.96, "highest_NQR_line_MHz": 1.86}, "O2": {"Vzz_1e21_V_per_m2": 13.7, "asymmetry": 0.03, "isotope": "17O", "quadrupole_coupling_size_MHz": 8.51, "highest_NQR_line_MHz": 2.55}, "O3": {"Vzz_1e21_V_per_m2": 13.7, "asymmetry": 0.16, "isotope": "17O", "quadrupole_coupling_size_MHz": 8.46, "highest_NQR_line_MHz": 2.52}, "O4": {"Vzz_1e21_V_per_m2": 11.7, "asymmetry": 0.61, "isotope": "17O", "quadrupole_coupling_size_MHz": 7.27, "highest_NQR_line_MHz": 2.05}, "O5": {"Vzz_1e21_V_per_m2": -13.5, "asymmetry": 0.62, "isotope": "17O", "quadrupole_coupling_size_MHz": 8.36, "highest_NQR_line_MHz": 2.36}, "O6": {"Vzz_1e21_V_per_m2": -14.9, "asymmetry": 0.58, "isotope": "17O", "quadrupole_coupling_size_MHz": 9.19, "highest_NQR_line_MHz": 2.61}, "O7": {"Vzz_1e21_V_per_m2": -13.6, "asymmetry": 0.53, "isotope": "17O", "quadrupole_coupling_size_MHz": 8.44, "highest_NQR_line_MHz": 2.41}}}, "ground_state": {"method": "r²SCAN+rVV10", "program": "dft", "energy_above_hull_meV_per_atom": 0, "magnetic_order": "none"}, "notes_on_the_results": {"notes": ["By Löwdin's projections, Cl's p orbital along the axis of Vzz holds 1.88 electrons, and the two across it 1.85 each on average. These counts move charge from anions to cations, so they compare only between sites with like neighbours, and to about 0.03 electron. In our tests an imbalance of under 0.2 electron followed the gradient poorly.", "Where the asymmetry is near 1, Vzz's sign and axis say little."]}, "run_times": {"this_property": ["r²SCAN+rVV10 single point with electric field gradients (64 atoms, 75 k-points): 17 s on 16 vCPUs (AMD EPYC).", "r²SCAN+rVV10 single point (64 atoms, 75 k-points): 28 s on 16 vCPUs (AMD EPYC).", "Together these used 12 vCPU-minutes."]}}